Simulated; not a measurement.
{"formula": "LiPb2BiTe4", "space_group": "P2/m", "property": "band gap", "method": {"name": "HSE06, without phonons or spin–orbit coupling, but for the values that name the coupling", "program": "dft", "known_error": "In our tests on 27 semiconductors to which it gave under 1 eV, HSE06 missed the measured gap by 0.2 eV on average."}, "notes": ["HSE06's band edges were sought on its k-mesh, at points where the ground state's bands lie at or near their edges, and where its own levels pointed to a narrower gap. So a place that symmetry doesn't fix is usually taken from those bands, and is only rough.", "The change that spin–orbit coupling makes to the gap is from HSE06 made self-consistent with it.", "In our tests on 16 gaps under 4 eV, HSE06 with the coupling was 0.2 eV narrower than measured on average, and it can be 1 eV narrower in an ionic crystal.", "Coordinates of k are in the reciprocal axes of the conventional cell."], "caution": "Some of these results are doubtful; see the notes after them.", "values": {"band_gap_eV": 0.4, "gap_type": "indirect", "valence_top_at": "near k = (0.1, 0, 0.45)", "conduction_bottom_at": "Γ", "least_direct_gap_eV": 0.67, "least_direct_gap_at": "Γ", "band_gap_with_spin_orbit_eV": 0.0}, "structure": {"cell": {"a": 7.711, "b": 4.489, "c": 7.744, "beta": 108.99}, "sites": [["Li", "1a", 0, 0, 0], ["Pb", "1f", 0, 0.5, 0.5], ["Pb", "1g", 0.5, 0, 0.5], ["Bi", "1e", 0.5, 0.5, 0], ["Te", "2m", 0.246, 0, 0.7652], ["Te", "2n", 0.2401, 0.5, 0.2353]], "relaxed_in": "r²SCAN+rVV10", "starting_structure": "a calculated one from the Alexandria database"}, "ground_state": {"method": "r²SCAN+rVV10", "program": "dft", "energy_above_hull_meV_per_atom": 32, "band_gap_eV": 0.27, "band_gap_with_spin_orbit_eV": 0.0, "magnetic_order": "none"}, "notes_on_the_results": {"notes": ["With the coupling, any gap is under 0.05 eV.", "The remaining notes are on the crystal's structure and ground state.", "Spin–orbit coupling takes the ground state's density of states at the Fermi level from 0.00 to 0.05 per eV per atom."]}, "run_times": {"this_property": ["HSE06 single point with band energies, 7 runs (8 atoms): from 17 s (16 k-points, bands at 7 k-points) to 39 s (45 k-points, bands at 7 k-points) on 16 vCPUs (Intel Xeon), summing to 3.3 min.", "HSE06+SOC single point with band energies (8 atoms, 45 k-points, bands at 2 k-points): 3.2 min on 32 vCPUs (Intel Xeon).", "Together these used 2.6 vCPU-hours."]}}